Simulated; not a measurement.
{"formula": "InVI4", "space_group": "C2/m", "property": "plasma frequency and Fermi velocity", "method": {"name": "r²SCAN+U+rVV10 (U = 1 eV on V)", "program": "The DFT code and BoltzTraP2 26.3.1", "known_error": "In our tests on 28 metals, its plasma frequencies missed the measured ones by 13% in the median and were mostly too high, most of all in the magnets Fe and FeSn, at 1.7 and 2.6 times the measured."}, "notes": ["BoltzTraP2 interpolated the bands from 774 irreducible k-points. The sums over the Fermi surface are at 300 K, without spin–orbit coupling. The plasma frequency is Drude's, unscreened. All electrons are taken to have one mean free path λ, which isn't calculated. Correlations that make electrons heavier are left out.", "These figures depend on the U, and this method can leave a real Mott insulator metallic.", "These are the figures of the magnetic order that is given, and can change much with that order.", "The remaining notes are on the crystal's structure and ground state.", "r²SCAN+U+rVV10 can choose the wrong magnetic order, or give one to a crystal that really has none."], "caution": "Some of these results are doubtful; see the notes after them.", "values": {"plasma_frequency_eV": 1.25, "rms_fermi_velocity_1e5_m_per_s": 3.09, "resistivity_times_mean_free_path_1e-16_ohm_m2": 99.7, "lowest_plasma_frequency_eV": 0.41, "highest_plasma_frequency_eV": 1.6, "resistivity_times_mean_free_path_along_best_axis_1e-16_ohm_m2": 61.8, "resistivity_times_mean_free_path_along_worst_axis_1e-16_ohm_m2": 872, "spin_polarisation_of_current_percent": -12}, "structure": {"cell": {"a": 13.762, "b": 4.169, "c": 7.576, "beta": 101}, "sites": [["In", "2a", 0, 0, 0], ["V", "2d", 0, 0.5, 0.5], ["I", "4i", 0.1196, 0, 0.3912], ["I", "4i", 0.372, 0, 0.1566]], "relaxed_in": "r²SCAN+U+rVV10 (U = 1 eV on V)", "starting_structure": "a calculated one from the Alexandria database"}, "ground_state": {"method": "r²SCAN+U+rVV10", "program": "dft", "energy_above_hull_meV_per_atom": 52, "magnetic_order": "ferromagnetic", "kind_of_order_is_decided_in_this_method": false}, "notes_on_the_results": {"notes": ["The plasma frequency is 1.60 eV along c, 1.41 along b and 0.41 normal to the bc plane, with a root mean square of 1.25.", "The resistivity times λ is 61.8 × 10⁻¹⁶ Ω m² along c, 78.4 along b and 872 normal to the bc plane, with a harmonic mean of 99.7.", "The mean plasma frequency is 0.83 eV for the majority spin and 0.94 eV for the minority spin, which add in squares. In these sums the two spins have 0.10 and 0.12 states per eV and atom, with root-mean-square velocities of 3.00 and 3.18 × 10⁵ m/s. With one relaxation time, the current's spin polarisation is 12%, in favour of the minority spin.", "In this method it has few carriers, whose number rests on a slight overlap of the bands, so these figures are only rough.", "The remaining notes are on the crystal's structure and ground state.", "The magnetic order is undecided, since the lowest states are too close to rank with confidence.", "The crystal comes out as a metal with its U, which suits insulators: a U favours moments, and an order of charges or orbitals that would open a gap can be missed."]}, "run_times": {"this_property": ["r²SCAN+U+rVV10 single point with band energies, 5 runs (6 atoms, 432 k-points, spin-polarised): from 32 s (bands at 282 k-points) to 73 s (bands at 774 k-points) on 16 vCPUs (Intel Xeon), summing to 3.8 min.", "BoltzTraP2, band interpolation and Boltzmann transport, 3 runs (6 atoms, 2 bands): from 2 s (121 irreducible k-points) to 3 s (774 irreducible k-points) on 4 vCPUs (AMD EPYC), summing to 7 s.", "Together these used 61 vCPU-minutes."]}}